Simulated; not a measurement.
{"formula": "Rb3Pa2UAs6", "space_group": "C2/m", "property": "refractive index and optical absorption", "method": {"name": "r²SCAN+rVV10 by independent particles, moved to HSE06's gap, without excitons, local fields, phonons or spin–orbit coupling", "program": "dft", "known_error": "We have no test on magnets, and in our tests on 54 other crystals with direct gaps over 1.2 eV, it missed the refractive index measured below the gap by 3% on average."}, "notes": ["Spin–orbit coupling, which is left out, splits a partly filled f shell, and may change the gap and this spectrum markedly.", "The onsets share the error of HSE06's gap. We have no test on such magnets, and in our tests on four magnetic dioxides of actinides HSE06 missed the measured gap by 0.3 eV on average.", "Coordinates of k are in the reciprocal axes of the conventional cell.", "The remaining notes are on the crystal's structure and ground state.", "Few compounds of Pa have been made, so a missing competing phase is likelier than usual.", "A partly filled 5f shell has several states in r²SCAN, and a calculation can end in one that is up to 0.1 eV per atom above the lowest, with another gap and another ranking of the magnetic orders.", "The ground state's moments on uranium are the spins alone, without the orbital moments that spin–orbit coupling brings. The real moments on uranium, and their order, may be quite different, or they may vanish.", "r²SCAN+rVV10 can choose the wrong magnetic order, or give one to a crystal that really has none."], "caution": "The crystal's structure or ground state is in some doubt; see the notes after the results.", "structure": {"cell": {"a": 7.387, "b": 12.795, "c": 8.244, "beta": 107.38}, "sites": [["Rb", "2a", 0, 0, 0], ["Rb", "4g", 0, 0.3332, 0], ["Pa", "4h", 0, 0.1667, 0.5], ["U", "2d", 0, 0.5, 0.5], ["As", "4i", 0.2285, 0, 0.6809], ["As", "8j", 0.2262, 0.3341, 0.6809]], "relaxed_in": "r²SCAN+rVV10", "starting_structure": "a calculated one from the Alexandria database"}, "values": {"refractive_index_at_long_wavelengths": 3.09, "electronic_permittivity": 9.66, "refractive_index_at_589_nm": 3.67, "refractive_index_at_589_nm_by_polarisation": {"perpendicular to the ab plane": 3.0, "along a": 3.98, "along b": 4.03}, "birefringence_at_long_wavelengths": 0.759, "birefringence_at_589_nm": 1.034, "abbe_number": null, "onset_of_direct_absorption_at_1_per_μm_eV": 1.54, "onset_above_band_gap_eV": 0.41, "onset_of_direct_absorption_at_10_per_μm_eV": 1.96, "direct_absorption_at_589_nm_per_μm": 35, "efficiency_of_an_ideal_solar_cell_0.5_μm_thick_by_direct_absorption_percent": 21.3}, "ground_state": {"method": "r²SCAN+rVV10", "program": "dft", "energy_above_hull_meV_per_atom": 17, "magnetic_order": "ferromagnetic", "kind_of_order_is_decided_in_this_method": false}, "notes_on_the_results": {"notes": ["Every transition is moved up by 0.50 eV, which makes the least direct gap 1.43 eV, as in HSE06. The band gap in HSE06 is 1.12 eV, and without a phonon or the flip of a spin nothing is absorbed between the two.", "The transition across r²SCAN+rVV10's least direct gap, at the zone-boundary point k = (0, 1, 0.5), is forbidden or nearly so: its Kane energy 2|p|²/m is under 0.01 eV. The first transition at that point whose mean Kane energy is 1 eV or more lies 1.58 eV higher.", "The polarisations' onsets lie close together: their spread, from where one reaches 1 per μm to where all do, is 0.03 eV.", "Up to 8 eV, the mean ε₂, smoothed by 0.1 eV, has peaks of 12 at 2.8 eV, 6.2 at 4.7 eV, 7.3 at 6.0 eV and 5.7 at 7.7 eV.", "Light of 589 nm lies above the direct gap, so the index there is the real part of a complex one, which we haven't tested and which can change fast with the wavelength. The mean index doesn't rise from 656 nm to 486, where it is 3.90 and 3.40, so it has no Abbe number.", "The mean indices, the absorption, its onsets and the efficiency are from n and k averaged over the three principal polarisations, whose permittivities are the eigenvalues of the complex tensor. The electronic permittivity is the mean of those eigenvalues in the static limit, and so needn't be the mean index squared. At 589 nm the three polarisations have indices of 3.00, 3.99 and 4.03, and coefficients 4πk/λ of 6.6, 49 and 49 per μm. Where the polarisations differ much, a real film or powder can be far from their mean, depending on its grains' size and orientation.", "Sunlight (AM1.5G) offers 43.7 mA/cm² above the band gap of 1.12 eV, of which a film 500 nm thick on a mirror, with no reflection at its front, absorbs 28.4 by direct transitions. With only the radiative loss of a perfect absorber with that gap, a film's efficiency would be 21.3%.", "In a magnet one shift for all transitions is crude, and those within an ion's own shell, which colour many such crystals, are missing. With Pa and uranium, spin–orbit coupling could lower the edge by anything from almost nothing to about 1.2 eV, and no value from this spectrum is corrected for that. If p, d or f levels of Pa and uranium form a band edge, spin–orbit coupling mixes them, which can brighten a weak or forbidden transition, though not one that parity forbids. r²SCAN+rVV10 misplaces the f levels of Pa and uranium, so the transitions from or to them are unreliable.", "The remaining notes are on the crystal's structure and ground state.", "The magnetic order is undecided, since the lowest states are too close to rank with confidence. The spins lie 7.4 Å or more apart and hardly couple, so they would be paramagnetic at all but the lowest temperatures.", "At its size, the gap in r²SCAN+rVV10 is typically 20 to 40% too narrow, by our tests, and can be under half the real one."]}, "run_times": {"this_property": ["HSE06 single point with band energies, 2 runs (12 atoms, 3×3×3 k-mesh, spin-polarised): 8.4 min (bands at 9 k-points) and 8.6 min (bands at 10 k-points) on 16 vCPUs (Intel Xeon).", "PBEsol+U single point, 2 runs (12 atoms, 8 k-points, spin-polarised): 46 s each on 4 vCPUs (Intel Xeon).", "PBEsol+U search for the lowest filling of the orbitals (12 atoms, 8 k-points, spin-polarised, light settings): 66 s on 4 vCPUs (Intel Xeon).", "r²SCAN+rVV10 single point with independent-particle optics, 2 runs (12 atoms, 108 k-points, spin-polarised): 1.8 min (1 k-point for the optics, 56 empty bands) and 12 min (101 empty bands, k·p interpolation between the k-points) on 16 vCPUs (Intel Xeon).", "Together these used 8.3 vCPU-hours."]}}